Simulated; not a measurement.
{"formula": "Ti2VCl6", "space_group": "C2/m", "property": "electric field gradients and quadrupole couplings", "method": {"name": "r²SCAN+U+rVV10 (U = 1.4 eV on Ti and 1 eV on V)", "program": "dft", "known_error": "In our tests on 74 crystals, none a known magnet or with a U, 83 quadrupole couplings lay typically 10% from the measured ones, but small ones can be far off, and in four salts with nearly degenerate d orbitals Fe's Mössbauer splittings were mostly 1.6 to 3 times too large."}, "notes": ["The gradients are for atoms at rest. Vzz is the tensor's principal value of largest size. A coupling is the size of eQVzz/h, for the isotope's tabulated quadrupole moment Q (Stone, IAEA, INDC(NDS)-0833, 2021). A site's number counts its element's sites in the structure's order.", "The gradients are those of the magnetic state, whose order, uneven filling of the orbitals or slight distortion can give a site a gradient or an asymmetry that the structure's symmetry forbids. Where it makes a site's atoms differ, the largest is given. An NQR line leaves out the hyperfine field of that order, which would split it.", "The remaining notes are on the crystal's structure and ground state.", "In our tests on five chlorides and bromides, the gap in r²SCAN with a U was up to 1.5 eV too narrow.", "r²SCAN+U+rVV10 can choose the wrong magnetic order, or give one to a crystal that really has none."], "caution": "Some of these results are doubtful; see the notes after them.", "structure": {"cell": {"a": 13.153, "b": 3.684, "c": 8.611, "beta": 104.17}, "sites": [["Ti", "4i", 0.3338, 0, 0.6689], ["V", "2a", 0, 0, 0], ["Cl", "4i", 0.0285, 0, 0.2975], ["Cl", "4i", 0.3033, 0, 0.3635], ["Cl", "4i", 0.3679, 0, 0.9745]], "relaxed_in": "r²SCAN+U+rVV10 (U = 1.4 eV on Ti and 1 eV on V)", "starting_structure": "a calculated one from the Alexandria database"}, "values": {"sites": {"Ti": {"Vzz_1e21_V_per_m2": 4.82, "asymmetry": 0.46, "isotope": "49Ti", "quadrupole_coupling_size_MHz": 28.8, "highest_NQR_line_MHz": 6.03}, "V": {"Vzz_1e21_V_per_m2": 0.4, "asymmetry": 0.45, "isotope": "51V", "quadrupole_coupling_size_MHz": 0.498, "highest_NQR_line_MHz": 0.104}, "Cl1": {"Vzz_1e21_V_per_m2": -1.25, "asymmetry": 0.68, "Vzz_axis": "at 77° to its shortest bond (to V)", "isotope": "35Cl", "quadrupole_coupling_size_MHz": 2.46, "highest_NQR_line_MHz": 1.32}, "Cl2": {"Vzz_1e21_V_per_m2": -0.76, "asymmetry": 0.41, "Vzz_axis": "at 59° to its shortest bond (to Ti)", "isotope": "35Cl", "quadrupole_coupling_size_MHz": 1.51, "highest_NQR_line_MHz": 0.774}, "Cl3": {"Vzz_1e21_V_per_m2": -2.17, "asymmetry": 0.94, "Vzz_axis": "at 63° to its shortest bond (to V)", "isotope": "35Cl", "quadrupole_coupling_size_MHz": 4.3, "highest_NQR_line_MHz": 2.44}}}, "ground_state": {"method": "r²SCAN+U+rVV10", "program": "dft", "energy_above_hull_meV_per_atom": 1, "magnetic_order": "antiferromagnetic"}, "notes_on_the_results": {"notes": ["By Löwdin's projections, Cl1's p orbital along the axis of Vzz holds 1.85 electrons, and the two across it 1.83 each on average; Cl2's p orbital along the axis of Vzz holds 1.85 electrons, and the two across it 1.84 each on average; Cl3's p orbital along the axis of Vzz holds 1.86 electrons, and the two across it 1.83 each on average. These counts move charge from anions to cations, so they compare only between sites with like neighbours, and to about 0.03 electron. In our tests an imbalance of under 0.2 electron followed the gradient poorly.", "Where the asymmetry is near 1, Vzz's sign and axis say little.", "The remaining notes are on the crystal's structure and ground state.", "The crystal's relaxation moved far from the starting structure.", "The electrons with a U may settle in several states, and this is the lowest that a search found in this cell."]}, "run_times": {"this_property": ["r²SCAN+U+rVV10 single point with electric field gradients (18 atoms, 120 k-points, spin-polarised): 28 s on 16 vCPUs (AMD EPYC).", "r²SCAN+U+rVV10 single point (18 atoms, 120 k-points, spin-polarised): 48 s on 16 vCPUs (Intel Xeon).", "Together these used 20 vCPU-minutes."]}}